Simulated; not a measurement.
{"formula": "CaF2", "space_group": "Fm-3m", "property": "the electronic permittivity and Born charges in a chosen functional, on the same structure", "method": {"name": "the electrons' response, starting from the crystal as relaxed in r²SCAN", "program": "our DFT code", "settings": {"functional": "pbesol"}, "run_in": "PBEsol", "as_run": ["Our DFT code calculated the response to a field by perturbation theory in PBEsol, on the structure from r²SCAN."], "by_quantity": ["birefringence: PBEsol, on the structure from r²SCAN, of the electrons alone, at long wavelengths; in size", "electronic permittivity: PBEsol, on the structure from r²SCAN", "refractive index: PBEsol, on the structure from r²SCAN, of the electrons alone, at long wavelengths"], "in_general": "Perturbation theory in the chosen functional, with no U, gives the electrons' response to a uniform field, with local fields and exchange and correlation. The structure and magnetic order stay the ground state's, so a difference between functionals is the electrons' alone. Against about 20 crystals' measurements, the mean permittivity in PBEsol was typically 10% high, in r²SCAN 4% high and in HSE06 2% off, more at narrow gaps. Our DFT code, or in a repeat VASP, gives the permittivity and the Born charges, and our own scripts impose the crystal's symmetry and the charges' sum rule, and take square roots for the indices."}, "notes": ["Our DFT code calculated the response to a field by perturbation theory in PBEsol, on the structure from r²SCAN."], "values": {"electronic_permittivity_in_PBEsol": 2.32, "refractive_index_in_PBEsol": 1.522, "birefringence_in_PBEsol": 0}, "structure": {"cell": {"a": 5.439}, "sites": [["Ca", "4a", 0, 0, 0], ["F", "8c", 0.25, 0.25, 0.25]], "relaxed_in": "r²SCAN", "starting_structure": "a measured one from the Crystallography Open Database"}, "notes_on_the_results": {"notes": ["Electronic permittivity ε∞, with the ions held: 2.32. Well below the gap and above the vibrations, the mean gives a refractive index of 1.522.", "Born charges in e, as means over directions: Ca +2.37, F −1.19."]}, "run_times": {"this_calculation": ["Our DFT code, PBEsol single point (3 atoms, 6×6×6 k-mesh): 2 s on 4 vCPUs (Intel Xeon).", "Our DFT code, PBEsol DFPT permittivity and Born charges with their ground state (3 atoms, 6×6×6 k-mesh): 4 s on 4 vCPUs (Intel Xeon).", "Together these used 24 vCPU-seconds."]}}